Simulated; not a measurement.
{"material": "amorphous Al₂SiO₅", "nominal_atomic_percent": {"Al": 25.0, "O": 62.5, "Si": 12.5}, "how_its_cells_were_made": "The learned potential PET-MAD-S 1.6 cooled 6 melts of about 96 atoms (starting temperature 3400 to 4400 K) at 76 to 96 K/ps, with its pressure corrected to DFT's, to 45% of their starting temperature, and then to 300 K in a few ps. VASP, in r²SCAN+rVV10 without spin, then relaxed each glass's atoms and volume at 0 K. Springs kept the hot anions from pairing. So fast a quench leaves more disorder than a real glass has, and the composition may really crystallise or unmix.", "cell": "Number 6 of 6. One cell's values scatter about the glass's.", "atoms_in_the_cell": {"Al": 24, "O": 60, "Si": 12}, "structure": {"method": "A learned potential's quench, last relaxed in r²SCAN+rVV10 by our DFT code.", "cubic_cell_side_angstrom": 10.336, "positions_angstrom": {"Al": [[6.23, 3.52, 9.22], [2.99, 3.36, 8.98], [6.17, 7.76, 2.41], [6.83, 6.55, 7.38], [2.42, 5.56, 1.08], [4.0, 4.33, 3.63], [7.52, 0.41, 2.8], [9.48, 4.74, 1.46], [4.85, 1.48, 7.4], [6.01, 9.74, 6.0], [1.57, 1.09, 0.66], [4.93, 8.99, 8.35], [3.1, 7.32, 3.58], [8.55, 8.97, 1.02], [8.79, 1.61, 10.25], [7.59, 1.22, 7.73], [3.55, 8.42, 1.01], [3.12, 8.03, 6.25], [3.4, 4.91, 6.17], [1.23, 7.77, 8.28], [7.21, 5.28, 4.16], [3.94, 6.49, 8.86], [8.75, 2.29, 5.18], [0.7, 4.26, 4.66]], "O": [[5.72, 4.93, 3.15], [9.73, 8.36, 2.19], [4.69, 2.78, 8.69], [7.63, 3.69, 5.11], [6.32, 2.42, 6.84], [2.32, 2.86, 7.31], [2.12, 7.98, 2.03], [6.43, 4.67, 7.87], [3.97, 2.95, 2.62], [4.47, 8.05, 2.61], [0.93, 1.42, 2.21], [0.16, 2.82, 5.6], [4.67, 8.76, 6.58], [0.64, 0.82, 7.22], [4.66, 0.72, 5.66], [2.64, 10.0, 0.63], [3.91, 0.28, 8.4], [0.44, 6.53, 9.11], [1.09, 7.17, 3.94], [10.11, 5.57, 5.36], [8.47, 6.48, 7.9], [8.76, 0.29, 8.76], [7.56, 2.35, 9.19], [3.9, 0.47, 3.14], [8.42, 1.06, 6.26], [2.77, 1.81, 9.97], [0.59, 5.94, 1.63], [0.75, 9.25, 8.95], [8.0, 4.97, 2.49], [6.21, 0.07, 7.69], [6.3, 1.61, 2.9], [3.46, 6.56, 5.31], [1.18, 7.68, 6.47], [3.38, 6.79, 0.17], [6.61, 5.68, 5.79], [2.17, 1.22, 5.16], [7.21, 7.16, 3.82], [8.91, 1.57, 3.53], [9.35, 8.16, 5.06], [0.01, 3.8, 3.1], [0.24, 1.32, 9.85], [7.08, 9.16, 2.0], [8.81, 5.29, 10.3], [2.99, 7.81, 8.09], [3.14, 5.64, 2.72], [9.29, 2.92, 1.14], [2.34, 4.29, 10.3], [4.8, 4.01, 5.52], [6.34, 6.58, 1.18], [8.58, 0.44, 1.21], [6.11, 4.04, 0.54], [4.91, 1.16, 0.78], [7.06, 8.18, 6.35], [7.12, 9.74, 4.48], [3.45, 5.09, 7.92], [4.69, 9.18, 10.13], [2.92, 9.03, 4.73], [2.42, 4.24, 4.83], [8.66, 7.95, 10.03], [5.52, 7.2, 8.44]], "Si": [[4.79, 1.61, 2.34], [3.4, 0.28, 4.65], [3.85, 0.46, 10.07], [9.15, 6.56, 9.35], [0.2, 7.11, 5.32], [6.33, 4.01, 6.29], [6.51, 5.08, 1.66], [0.65, 7.43, 2.34], [1.38, 1.95, 6.36], [0.03, 0.26, 8.58], [9.98, 2.29, 2.5], [7.76, 8.27, 4.91]]}}, "density": {"method": "The volume that VASP's r²SCAN+rVV10 gave after the learned potential's quench.", "known_error": "It was 4% from the measured density (root mean square) in 45 oxide glasses and dense films.", "g_per_cm3": 2.92}, "thermal_conductivity": {"method": "Calculated by the harmonic theory of Allen and Feldman, in r²SCAN+rVV10 without spin, by our plane-wave PAW DFT code. That relaxed the cell's atoms again at its volume, to 0.003 eV/Å, and found its force constants by perturbation theory, at 500 eV and Γ. They were interpolated to 4×4×4 wavevectors, with the long-ranged forces of the Born charges. A mode's diffusivity sums its couplings to the others by the heat flux, and we gave that sum's delta function a Gaussian's standard deviation of 1.6 meV, which is four spacings of the lower half of the modes. The modes have Bose–Einstein statistics, and the structure is frozen at every temperature. Anharmonicity, the long free paths of sound waves, any electrons' heat and a film's interfaces are left out.", "known_error": "It usually reads low, and it failed its check on films. For about 55 bulk oxide glasses at room temperature, it gave a median 0.8 of the measured value, and 0.65 to 1.1 for eight in ten. About a quarter of those were measured as diffusivities, which we multiplied by our own heat capacities. For 19 oxide and nitride films the median was 0.8 too, but that range was 0.5 to 1.6, and it predicted the changes between one laboratory's films no better than assuming none. In–Zn and In–Ga–Zn oxides read 0.45 to 0.75, and no oxide of Hf or Zr could be checked. Other temperatures are nearly unchecked, and the cold values can be much lower still, as Si₃N₄'s was at 100 K.", "at_300_k_w_per_m_k": 1.25, "along_x_y_and_z_at_300_k_w_per_m_k": [1.14, 1.22, 1.39], "by_temperature_w_per_m_k": {"100 K": 0.501, "150 K": 0.775, "200 K": 0.982, "250 K": 1.14, "300 K": 1.25, "400 K": 1.4, "500 K": 1.49, "600 K": 1.55}}, "dielectric_response": {"method": "Perturbation theory in r²SCAN+rVV10 by our DFT code, on a shifted 2×2×2 mesh, with the ions' part from the harmonic modes at Γ. One soft mode can dominate that part in a cell.", "known_error": "These weren't themselves checked against measurements. In 356 oxide cells both constants were a median 2% above those of a method in VASP, whose static constant erred by about 25% against measured oxides. That one was 1.6 to 1.8 times too high for five of nine films with much La or Zr, and only 0.4 to 0.6 of the four highest measured constants, those of Nb₂O₅, SrTa₂O₆, LaLuO₃ and a bismuth borate.", "electronic_dielectric_constant": 2.63, "static_dielectric_constant": 6.72, "mean_born_charges_e": {"Al": 2.78, "O": -1.75, "Si": 3.2}}, "run_times": ["r²SCAN+rVV10 relaxation, perturbation theory with a field and Allen–Feldman sums in our DFT code (96 atoms): 296 s on 16 vCPUs (AMD EPYC)."]}